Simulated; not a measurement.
{"formula": "PbCo2(HPO3)3", "space_group": "Cm", "property": "refractive index and optical absorption", "method": {"name": "r²SCAN+U by independent particles, moved to HSE06's gap, without excitons, local fields, phonons or spin–orbit coupling", "program": "dft", "known_error": "We have no test on magnets, and in our tests on 54 other crystals with direct gaps over 1.2 eV, it missed the refractive index measured below the gap by 3% on average."}, "notes": ["In a magnet one shift for all transitions is crude, and those within an ion's own shell, which colour many such crystals, are missing. If p, d or f levels of Pb form a band edge, spin–orbit coupling mixes them, which can brighten a weak or forbidden transition, though not one that parity forbids, and can shrink the spread between polarisations.", "The onsets share the error of HSE06's gap. In our tests on 44 magnetic insulators of 3d metals, HSE06 missed the measured gap, mostly an edge of absorption, by 0.7 eV on average, and was usually too wide.", "The remaining notes are on the crystal's structure and ground state.", "In our tests on oxides, the gap in r²SCAN with a U missed measured ones by 0.5 eV on average, and was about as often too wide as too narrow.", "r²SCAN+U can choose the wrong magnetic order, or give one to a crystal that really has none.", "With a U, an order of the d orbitals can distort a crystal far more than it really does."], "caution": "Some of these results are doubtful; see the notes after them.", "structure": {"cell": {"a": 9.234, "b": 5.329, "c": 9.027, "beta": 110.12}, "sites": [["Pb", "2a", 0, 0, 0], ["Co", "2a", 0.1275, 0, 0.3847], ["Co", "2a", 0.2406, 0, 0.7239], ["H", "2a", 0.4787, 0, 0.436], ["H", "2a", 0.5508, 0, 0.6505], ["H", "2a", 0.7778, 0, 0.3373], ["P", "2a", 0.4241, 0, 0.2713], ["P", "2a", 0.6064, 0, 0.8148], ["P", "2a", 0.8325, 0, 0.5021], ["O", "2a", 0.0087, 0, 0.5531], ["O", "2a", 0.2484, 0, 0.2227], ["O", "2a", 0.4686, 0, 0.8719], ["O", "4b", 0.205, 0.2645, 0.8712], ["O", "4b", 0.2681, 0.2604, 0.5511], ["O", "4b", 0.4892, 0.2399, 0.2245]], "relaxed_in": "r²SCAN+U (U = 2.3 eV on Co)", "starting_structure": "a measured one from the Crystallography Open Database"}, "values": {"refractive_index_at_long_wavelengths": 1.78, "electronic_permittivity": 3.18, "refractive_index_at_589_nm": 1.81, "refractive_index_at_589_nm_by_polarisation": {"at 8° from c": 1.8, "nearly perpendicular to the bc plane": 1.81, "along b": 1.82}, "birefringence_at_long_wavelengths": 0.015, "birefringence_at_589_nm": 0.016, "abbe_number": 46, "onset_of_direct_absorption_at_1_per_μm_eV": 5.31, "onset_above_band_gap_eV": 0.79, "onset_of_direct_absorption_at_10_per_μm_eV": 6.59, "direct_absorption_at_589_nm_per_μm": 0, "efficiency_of_an_ideal_solar_cell_0.5_μm_thick_by_direct_absorption_percent": 0.0}, "ground_state": {"method": "r²SCAN+U", "program": "dft", "energy_above_hull_meV_per_atom": 14, "magnetic_order": "antiferromagnetic"}, "notes_on_the_results": {"notes": ["Every transition is moved up by 1.08 eV, which makes the least direct gap 4.62 eV, as in HSE06. The band gap in HSE06 is 4.51 eV, and without phonons nothing is absorbed between the two.", "The transition across r²SCAN+U's least direct gap is forbidden or nearly so: its Kane energy 2|p|²/m is under 0.01 eV. The first transition at that point whose mean Kane energy is 1 eV or more lies 2.34 eV higher.", "Direct absorption that is under 1 per μm, but can still matter in a thick piece, begins at the least direct gap of 4.62 eV.", "Some polarisation reaches 1 per μm at 4.82 eV, but from 5.07 to 5.27 eV none does, and only at 5.64 eV do they all. The first polarisation lies at 31° from c and the last at 35° from c, 66° apart. In between, the strongest absorption falls back to 0.07 per μm, at 5.14 eV.", "Up to 12 eV, the mean ε₂, smoothed, has peaks of 4.2 at 8.2 eV and 3.4 at 11.5 eV.", "A weaker band lies below the main absorption, and the onset at 1 per μm may be either's.", "The remaining notes are on the crystal's structure and ground state.", "The crystal's structure is within 0.1 Å of space group R3m.", "The crystal's relaxation began in space group R3m with 18 atoms in the primitive cell, and didn't keep that symmetry.", "The lowest calculated mixture of competing phases rests on the fitted energy of Co, with which that metal's compounds are usually off by 0.1 eV for each of its atoms, and seldom by over 0.3. Alloys and other metal-rich compounds of Co are left out in r²SCAN+U, and one of them might lower the mixture."]}, "run_times": {"this_property": ["HSE06 single point with band energies (36 atoms, 12 k-points, bands at 3 k-points, spin-polarised): 1.8 min on 16 vCPUs (AMD EPYC).", "r²SCAN+U single point with independent-particle optics, 2 runs (36 atoms, 96 k-points, spin-polarised): 1.9 min (1 k-point for the optics, 78 empty bands) and 54 min (116 empty bands) on 16 vCPUs (AMD EPYC).", "Together these used 15 vCPU-hours."]}}